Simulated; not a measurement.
{"fragment": "TiBr3", "formula": "TiBr3", "face": "Al₃Ti(110)", "about": "Part of a network of reactions for the thermal atomic layer deposition of Al3Ti on itself. The slab was cut from the crystal at rev-vdW-DF2's lattice (a = 3.833, c = 8.610 Å), and is 8.1 Å thick, with its lowest 57% of atoms held and Al outermost. In rev-vdW-DF2 it had the lowest surface energy of 23 endings of 9 low-index faces that aren't polar, each in its smallest cell, at chemical potentials midway between those of the film's equilibria with its two neighbouring solids. In rev-vdW-DF2's tests of this slab with Cl, CO and an adatom, a finer k-mesh than the energies' moved an energy of adsorption by up to 0.03 eV (1.9%), a wider cell (where the site was the same) by 0.007 eV (0.5%), and more held layers by 0.07 eV (4.5%), where the percentages are of those energies' mean size.", "method": "Plane-wave PAW DFT. rev-vdW-DF2 made the structures and vibrations, from starts that learned potentials proposed, and r²SCAN+rVV10, optB88-vdW and RPBE are single points on those structures. optB88-vdW is close kin to rev-vdW-DF2, so their agreement shows little, and RPBE has no dispersion, so it binds large fragments too weakly. A star marks what is adsorbed. Each fragment is alone in its cell on a clean face, where a film that grows is crowded and rough. Energies are electronic, with no zero-point energy unless they say so. The slab is Al66Ti18, with its lowest 48 atoms held, in a cell of 1.40 nm² by 25 Å, with a dipole correction. Its k-mesh is 2×2 shifted for structures and 3×3 shifted for energies, which are extrapolated from a Gaussian smearing of 0.2 eV. Each energy had a search for lower electronic states. rev-vdW-DF2's also tested for a magnet, and the other methods have spin only where it found one. Free molecules and solids were relaxed in rev-vdW-DF2 too, in cells and meshes of their own, and each method has one cutoff for them and the slab. Atoms count as bonded within 1.22 times the sum of their covalent radii plus 0.1 Å, and hollows of different stacking aren't told apart. Wavenumbers are with the slab held still, so by the reduced mass the stretch of a bond to one of its atoms is too low, by up to about half where that atom is much the lighter.", "search": "The learned potential PET-MAD relaxed 112 starts, which were made by docking it at random sites. It then tried 64 changes to the lowest. Another learned potential relaxed 144 more starts. DFT relaxed 5 of the proposed structures.", "known_errors": ["Against 9 binding energies of H, O and small molecules on Ru, Rh and Ir, derived from measurements, the mean absolute error was 0.33 eV (29% of the mean size) in rev-vdW-DF2, 0.49 (43%) in r²SCAN+rVV10, 0.33 (29%) in optB88-vdW and 0.29 (25%) in RPBE. In rev-vdW-DF2, all of them were too strong. RPBE's error is mostly that of NH₃ and two alkanes, which it binds too weakly or not at all. In rev-vdW-DF2, 7 differences between them of over 0.2 eV (0.61 on average) were 25% off, and 100% had the right sign. So rev-vdW-DF2 missed our pass mark (0.2 eV and 25%, with differences under 50% off and 85% right in sign). Trends between faces are barely tested. No measured case had a halogen, a precursor or a large ligand, or was on Mo or a compound.", "In all 26 whole reactions that were checked against tabulated enthalpies (of metal halides, carbonyls and RuO₄), all four methods put the way from the gaseous precursor to the film too far uphill, by a mean 1.6 to 1.9 eV a molecule (47% to 57% of the mean size). Their spread doesn't show this error, and how it's shared among the steps is unknown.", "A random 75 early fragments were searched again, about three times as hard and from another seed. In rev-vdW-DF2 that found a state over 0.1 eV lower (3% of a mean formation energy) in 6 of them, by at most 0.8 eV. The larger ones among them had had about 50 to 65 starts on PET-MAD, where later ones have 112."], "adsorption_energy_eV": {"reaction": "TiBr3(g) → TiBr3*", "unpaired_electrons_in_the_gas": 1, "rev-vdW-DF2": -2.74, "r²SCAN+rVV10": -2.78, "optB88-vdW": -2.71, "RPBE": -1.61, "range": "1.17 eV, 48% of their mean size (0.07 eV without RPBE)", "signs": "agree"}, "formation_energy_eV": {"reaction": "Ti(solid) + 3 HBr(g) → TiBr3* + 1.5 H2(g)", "rev-vdW-DF2": -5.47, "r²SCAN+rVV10": -5.92, "optB88-vdW": -5.69, "RPBE": -4.51, "range": "1.41 eV, 26% of their mean size (0.45 eV without RPBE)", "signs": "agree"}, "desorption": {"about": "Whole, by detailed balance with an ideal gas, assuming that every collision sticks with no barrier, on 15 sites a nm². It may react sooner. The adsorbate's atoms vibrate harmonically on a rigid slab, with imaginary modes and those under 50 cm⁻¹ raised to that, which understates the entropy of what is loosely bound.", "°C": [200, 300, 400], "rev-vdW-DF2_zero_point_change_on_adsorbing_eV": 0.02, "free_energy_of_adsorption_at_10_Pa_eV": {"rev-vdW-DF2": [-1.35, -1.07, -0.79], "r²SCAN+rVV10": [-1.39, -1.11, -0.83], "optB88-vdW": [-1.31, -1.04, -0.76], "RPBE": [-0.21, 0.06, 0.34]}, "log10_rate_constant_per_s": {"rev-vdW-DF2": [-10.7, -5.8, -2.3], "r²SCAN+rVV10": [-11.1, -6.1, -2.6], "optB88-vdW": [-10.3, -5.5, -2.1], "RPBE": [1.4, 4.2, 6.1], "range": [12.5, 10.3, 8.7], "range_without_RPBE": [0.8, 0.6, 0.5]}}, "in_rev-vdW-DF2": {"bonded": "Ti to 4 Al and 1 Ti; Br to 1 Al (×3)", "bonds_to_the_slab_Å": {"Ti1–Ti(s)": [2.68], "Ti1–Al(s)": [2.91, 2.94, 2.94, 2.96], "Br2–Al(s)": [2.55], "Br3–Al(s)": [2.73], "Br4–Al(s)": [2.55]}, "own_bonds_Å": {"Ti1–Br2": 2.6, "Ti1–Br3": 2.48, "Ti1–Br4": 2.57}, "bader_charge_e": -0.94, "bader_charges_e": {"Ti1": 1.11, "Br2": -0.7, "Br3": -0.65, "Br4": -0.7}, "work_function_eV": {"clean": 4.3, "with_it": 4.57}, "d_band_centre_of_the_bonded_atoms_when_clean_eV": 1.23, "moment_of_the_cell_μB": 0.59, "largest_move_of_a_slab_atom_Å": 0.1, "wavenumbers_cm-1": "27 38 45 67 80 88 107 113 124 204 221 272", "poses_and_their_eV_above_it_on_the_structures_mesh": [["Ti to 4 Al and 1 Ti; Br to 1 Al (×3)", 0.0], ["Ti to 4 Al and 1 Ti; Br to 1 Al (×3)", 0.02], ["Ti to 5 Al; Br to 1 Al (×2)", 0.41]], "structure_Å": "Ti1 0.00 0.00 1.44; Br2 -1.71 -1.61 2.56; Br3 1.94 -1.13 2.49; Br4 -1.12 2.01 2.60; Ti(s) 0.00 0.01 -1.24; Al(s) 1.40 2.16 0.01; Al(s) -1.38 -2.17 0.09; Al(s) -1.39 2.22 0.07; Al(s) 1.40 -2.16 0.03"}, "doubts": ["Some of these results are doubtful; see the notes after them."], "notes_on_the_results": {"doubts": ["It has a moment in r²SCAN+rVV10 that differs from rev-vdW-DF2's by over 2 μB, so that energy may include the slab's own magnetism.", "It had the program's warning on its electronic state: unconfirmed state."]}, "run_times": ["a search for a fragment's poses with the learned potential PET-MAD (88 atoms): 372 s on 16 vCPUs (Intel Xeon).", "relaxations with a learned potential, and not DFT (88 atoms): 15 s on one shared H100.", "rev-vdW-DF2 relaxation of a slab, 6 runs (84 to 88 atoms): 22 to 206 s each on 16 vCPUs (AMD EPYC, Intel Xeon).", "rev-vdW-DF2 single point on a slab, with a search for lower electronic states, 3 runs (84 to 88 atoms): 16 to 228 s each on 16 vCPUs (AMD EPYC).", "r²SCAN+rVV10 single point on a slab, with a search for lower electronic states, 2 runs (84 to 88 atoms): 87 to 1,156 s each on 16 vCPUs (AMD EPYC, Intel Xeon).", "optB88-vdW single point on a slab, with a search for lower electronic states, 2 runs (84 to 88 atoms): 23 to 130 s each on 16 vCPUs (AMD EPYC).", "RPBE single point on a slab, with a search for lower electronic states, 2 runs (84 to 88 atoms): 21 to 102 s each on 16 vCPUs (AMD EPYC).", "rev-vdW-DF2 force constants of an adsorbate by finite differences in the DFT code (88 atoms): 1,453 s on 16 vCPUs (Intel Xeon)."]}